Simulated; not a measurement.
{"title": "Selective deposition: H₂ [hydrogen] on what Ru(EtCp)₂ [bis(ethylcyclopentadienyl)ruthenium] leaves on TiN(111), with a full layer of O in the places of the next N, and H on one O in three", "notation": "A star marks what is bound to the surface. EtCp is ethylcyclopentadienyl. Where an atom is called the face's, it may be the fragment's.", "series": [{"series": "Selective deposition: H₂ [hydrogen] on what Ru(EtCp)₂ [bis(ethylcyclopentadienyl)ruthenium] leaves on each surface", "what_changes": "the surface"}, {"series": "Selective deposition: H₂ [hydrogen] on what each precursor leaves on TiN(111), with a full layer of O in the places of the next N, and H on one O in three", "what_changes": "the precursor"}, {"series": "Selective deposition: each co-reactant on what Ru(EtCp)₂ [bis(ethylcyclopentadienyl)ruthenium] leaves on TiN(111), with a full layer of O in the places of the next N, and H on one O in three", "what_changes": "the co-reactant"}], "method": {"slab": "The slab was cut from the bulk crystal, with 7 atomic layers, of which 4 are Ti. The lowest 3 are held at the bulk's places. A held layer of O covers its back. It carries the product of the fastest first reaction that was found, O–H* + Ru(EtCp)₂ → O–Ru(EtCp)* + EtCpH. For this record DFT relaxed all but the 48 held atoms of the slab's 128 (RuTi₄₈C₇H₁₂N₃₆O₂₄), in a periodic cell of 10.35 by 10.35 Å at 120° (0.93 nm²) that is 30 Å high.", "dft": "Plane-wave PAW DFT, with a cutoff of 540 eV (around which the plane waves fade out), a 3×3 mesh of k-points shifted from Γ by 0.5 and 0.5 of a step, Gaussian smearing of 0.2 eV and a dipole correction. Each gas is one molecule in a box, at the same cutoff. Structures were converged on r²SCAN+rVV10's own forces, to 0.03 eV/Å unless a doubt says otherwise, by our optimiser, in which a learned potential only chooses the next point. Each energy is then a single point with a search for lower electronic states, magnetic ones included. The values in optB88-vdW, rev-vdW-DF2 and RPBE are such single points on r²SCAN+rVV10's structures, and not those methods' own minima or saddles. RPBE has no dispersion term, so can put a state that dispersion binds, as it does a large adsorbed molecule, far too high.", "search_for_poses": "The bound state is the lowest unreacted one that the searches for reactions met, so only places near the reacting sites were tried.", "search_for_reactions": "The sorts of reaction were chosen by rule, from the molecule's groups and the face's sites. Each was searched with the potential PET-MAD (PET-MAD-S 1.6, learned from r²SCAN without spin), with D3(BJ) added, from many docked starts at a few sites of each kind, by climbing from half-made bonds and by driving them. DFT followed the likeliest paths of the likeliest sorts, going by their tops and by how firmly their products are held. A product is its own path's, and a lower one may lie at another site. A saddle has a negative curvature in DFT, and was followed down on both sides. No barrier was searched for between the gas, the bound state and a path's own start. A lower path, or another reaction altogether, may exist.", "warnings": "The optimiser's points go through the program's interface for dynamics, which can warn of a trajectory's energy whenever the search jumps to an unrelated structure. A real change of electronic state at a given structure shows against its single point, and is then listed as a doubt.", "states": "All of these are r²SCAN+rVV10's, unless a key names another method. An atom's number is its place in the cell, and a bonded neighbour is any atom within about 1.3 times the sum of the covalent radii, which at a saddle can be a mere contact. Energies count from the surface before the step, with any arriving gas far away. An imaginary wavenumber is from DFT's curvature along a direction that the optimiser's model gave, so its size is a lower limit. Atoms' moments are Hirshfeld's. Where a molecule has no bound empty level, its LUMO is a state of its box. A d band's centre is taken from 10 eV below the Fermi level to 5 eV above. The dipole is the whole cell's, and is positive where its positive end is on top. Lists of vibrations hold the other atoms still, and so can give a smaller imaginary one. Positions are those of the molecule and the atoms that hold it, with the vacuum along +z."}, "known_errors": ["This method's transition states missed our check against measurements: r²SCAN+rVV10 put 18 of 19, mostly of small molecules on silicon and metals, lower against the gas than experiments do, and was off by 0.38 eV on average (76% of their mean size, or 3.7 decades in a rate at 250 °C), and rev-vdW-DF2 by 0.30 eV (59%). A second check judged r²SCAN+rVV10's mean errors by pass marks that we fixed beforehand. Its measurements are mostly of small molecules, and its desorptions mostly of weakly bound ones, near 200 K. The 55 free-energy barriers to desorption from metals were 22% off, mostly too high, which passes, but is no better than guessing one value for all (rev-vdW-DF2 was 30% off, mostly too low, and misses). Without Au and Ag r²SCAN+rVV10's error is 32%, which would miss. The 31 on bare oxides and graphite were 18% off, which passes (rev-vdW-DF2 was 29% off, and misses). The 20 prefactors of desorption were 1.5 decades off, mostly too high, which only just passes, but is no better than guessing one value for all. The 16 free-energy barriers to a first reaction on metals were 26% off, mostly too low, which misses (rev-vdW-DF2 was 26% off, mostly too low, and misses). The 14 free-energy barriers to a layer's decomposition on metals were 51% off, mostly too high, which misses, and is no better than guessing one value for all (rev-vdW-DF2 was 50% off, and misses). The worst was four times too high, in a perfect layer that left its fragments no free site, and 3 more layers gave no value. The 10 chances that a precursor reacts at a collision were 4.2 decades off, too high in 8, which misses, and is no better than guessing one value for all (rev-vdW-DF2 was 4.0 decades off, too high in 8, and misses). About half of those references are our estimates from the dose that saturates a face, whereas the calculation is for its best site. The 12 chances that H₂ or CH₄ reacts at a collision with a metal were 1.6 decades off, too high in 12, which passes (rev-vdW-DF2 was 1.0 decades off, too high in 10, and passes). The 43 full layers' densities were 27% off, which misses. On metals the outcome was right for 42 of 43 molecules that react on heating, and 18 of 27 that leave whole, which misses. Another 5 of its slowest cases hadn't ended. No rate was checked for a precursor of Mo, Ru or Hf, on a native oxide, or for any precursor on a layer.", "In r²SCAN+rVV10, 39 bound states moved by 0.02 eV on average (1% of the binding), and by 0.2 eV at most. The tops of 34 fastest reactions moved by 0.11 eV (11% of the barrier): four were lower by 0.1 to 0.5 eV, and three were higher, the worst by 0.8 and 1.2 eV. Once a slower reaction's top fell by 0.5 eV, which made it the fastest. Both searches share their potentials and their rules for sites, so they can miss the same path.", "Outside the rates, energies are electronic ones, extrapolated to no smearing, with no zero-point, thermal or entropy terms and no spin–orbit coupling. They hold for this slab and coverage, and the slab's size wasn't varied for this case.", "The face is one ideal slab, without steps, defects or impurities other than any that its description names, and it carries one such molecule in each cell.", "These are calculated steps on ideal slabs, and no forecast of whether or where a film grows, even where the methods agree. A rule that we built on such steps called 22 of 50 published cases of selective deposition rightly (44%), where always saying “no selectivity” gets 25.", "Our oxidised TiN ends in a closed, ordered layer, in which each O is bonded to three Ti, with no terminal OH or open Ti. In r²SCAN+rVV10 at 250 °C, eight inhibitors reacted 3 to 26 decades more slowly on it than on our amorphous TiO₂, so a real, disordered oxide on TiN may be far more reactive."], "doubts": ["The full, ordered layer is an idealised ending.", "The fragment is taken as given. By r²SCAN+rVV10 at 250 °C and 10 Pa it forms at 10^-10.2 s⁻¹ for each site. That first reaction has doubts of its own."], "binding": {"reference": "The binding counts from another form of the surface, 0.08 eV below the prepared one in r²SCAN+rVV10, which was met in this search, so that the surface's own rearrangement isn't taken for binding. “The surface alone” below is that form, whose levels and dipole can differ from the prepared one's.", "value": {"quantity": "adsorption energy, which is negative where it binds. With its sign turned it's the barrier to desorption, if none lies in the way of adsorption", "eV": {"r²SCAN+rVV10": -0.1, "optB88-vdW": -0.14, "rev-vdW-DF2": -0.11, "RPBE": 0.0}, "agreement": "The slab's 3 methods with dispersion agree on the sign, and span 0.04 eV, or 40% of r²SCAN+rVV10's value."}, "held_by": "no bond or hydrogen bond, going by distances", "shortest_distances_Å": {"its H to the face's O": 2.45}, "states": {"the surface alone": {"bonded_neighbours_Å": {"Ti83": "O98 1.97, O94 1.98, O92 2.13, N71 2.04, N70 2.12, N67 2.13", "O98": "Ti83 1.97, Ti73 1.97, Ti74 1.98"}, "bader_charges_e": {"Ti83": 1.99, "O98": -1.23}, "work_function_eV": 3.17, "d_band_centres_from_the_fermi_level_eV": {"Ti83": 0.62}, "dipole_e_Å": 1.41}, "the free molecule": {"bonded_neighbours_Å": {"H129": "H130 0.74", "H130": "H129 0.74"}, "bader_charges_e": {"H129": 0.0, "H130": 0.0}, "homo_lumo_gap_eV": {"r²SCAN+rVV10": 10.91}}, "the bound molecule": {"bonded_neighbours_Å": {"Ti83": "O98 1.97, O94 1.98, O92 2.13, N71 2.04, N70 2.12, N67 2.13", "O98": "Ti83 1.97, Ti73 1.97, Ti74 1.98", "H129": "H130 0.75", "H130": "H129 0.75"}, "bader_charges_e": {"Ti83": 1.99, "O98": -1.23, "H129": -0.05, "H130": 0.04, "sum over the atoms from the gas": 0.0}, "work_function_eV": 3.21, "dipole_e_Å": 1.39}}, "vibrations": {"method": "r²SCAN+rVV10, harmonic, with imaginary wavenumbers written as negative", "moving_atoms": "H2", "zero_point_energy_less_the_reactants_eV": 0.06, "wavenumbers_per_cm": [4335, 414, 289, 196, 80, 38]}, "positions_Å": "N67 -8.61 8.95 13.06; N70 -6.03 7.47 13.08; N71 -6.03 10.47 13.07; Ti73 -4.32 7.47 14.31; Ti74 -4.28 10.39 14.25; Ti83 -6.85 9.02 14.25; O92 -7.77 7.47 15.38; O94 -7.77 10.44 15.28; O98 -5.17 8.96 15.28; H129 -6.21 8.49 18.26; H130 -5.94 8.55 17.57"}, "reactions": [{"sort": "transfer of its hydrogen to the fragment's EtCp", "equation": "Ru(EtCp)* + H₂ → RuH* + EtCpH", "reacting_bonds": {"where_the_path's_search_began": "at the grafted Ru, with the molecule's hydrogen going straight to the EtCp", "bonds_to_form": ["H130–C117", "Ru112–H129"], "bonds_to_break": ["H129–H130"], "bonds_free_to_break_or_stay": ["Ru112–C113", "Ru112–C114", "Ru112–C117", "Ru112–C118", "Ru112–C119"]}, "outcome": "Three saddles were found on the path. The energy with all the products on the surface is that of intermediate 4, which lies below the path's end.", "doubts": ["Some of these results are doubtful; see the notes after them."], "reference": "Its energies count from the prepared surface, unlike the binding's. A barrier from the bound molecule, and the rates, take each state from its own form of the surface, and the plain difference of the two states' energies is 0.08 eV larger.", "values": [{"quantity": "barrier, from the bound molecule to the highest saddle", "eV": {"r²SCAN+rVV10": 1.21, "optB88-vdW": 1.21, "rev-vdW-DF2": 1.22, "RPBE": 1.24}, "agreement": "The slab's 3 methods with dispersion span 0.01 eV, or 1% of r²SCAN+rVV10's value."}, {"quantity": "energy of the highest saddle, from the reactants apart", "eV": {"r²SCAN+rVV10": 1.1, "optB88-vdW": 1.07, "rev-vdW-DF2": 1.11, "RPBE": 1.23}, "agreement": "The slab's 3 methods with dispersion agree on the sign, and span 0.04 eV, or 4% of r²SCAN+rVV10's value. RPBE, without dispersion, has the same sign as r²SCAN+rVV10."}, {"quantity": "reaction energy with all the products on the surface, from the reactants apart", "eV": {"r²SCAN+rVV10": -0.17, "optB88-vdW": -0.1, "rev-vdW-DF2": -0.11, "RPBE": 0.13}, "agreement": "The slab's 3 methods with dispersion agree on the sign, and span 0.07 eV, or 41% of r²SCAN+rVV10's value. RPBE, without dispersion, has the opposite sign to r²SCAN+rVV10."}, {"quantity": "reaction energy with the by-product in the gas, from the reactants apart", "eV": {"r²SCAN+rVV10": 2.7, "optB88-vdW": 2.68, "rev-vdW-DF2": 2.6, "RPBE": 1.81}, "agreement": "The slab's 3 methods with dispersion agree on the sign, and span 0.10 eV, or 4% of r²SCAN+rVV10's value. RPBE, without dispersion, has the same sign as r²SCAN+rVV10."}, {"quantity": "desorption energy of the by-product, which includes the surface's relaxation afterwards, with no barrier searched for", "eV": {"r²SCAN+rVV10": 2.86, "optB88-vdW": 2.78, "rev-vdW-DF2": 2.71, "RPBE": 1.68}, "agreement": "The slab's 3 methods with dispersion agree on the sign, and span 0.15 eV, or 5% of r²SCAN+rVV10's value. RPBE, without dispersion, has the same sign as r²SCAN+rVV10."}], "notes": ["Where two minima follow each other on the path, the saddle between them wasn't located. They can differ in conformation or in bonding."], "states": [{"state": "the path's start", "is": "a minimum", "energy_eV": -0.1, "lengths_Å": {"H130–C117": 4.53, "Ru112–H129": 4.95, "H129–H130": 0.75, "Ru112–C113": 2.11, "Ru112–C114": 2.13, "Ru112–C117": 2.11, "Ru112–C118": 2.1, "Ru112–C119": 2.09}, "bonded_neighbours_Å": {"Ru112": "C119 2.09, C118 2.10, C117 2.11, C113 2.11, C114 2.13, O85 2.21, O90 2.21, O89 2.28", "C113": "H120 1.08, C119 1.43, C114 1.44, Ru112 2.11", "C114": "C117 1.43, C113 1.44, C115 1.49, Ru112 2.13", "C117": "H126 1.08, C114 1.43, C118 1.44, Ru112 2.11", "C118": "H127 1.08, C119 1.43, C117 1.44, Ru112 2.10", "C119": "H128 1.08, C118 1.43, C113 1.43, Ru112 2.09", "H129": "H130 0.75", "H130": "H129 0.75"}, "bader_charges_e": {"Ru112": 0.92, "C113": -0.12, "C114": -0.08, "C117": -0.11, "C118": -0.1, "C119": -0.08, "H129": 0.05, "H130": -0.05, "sum over the atoms from the gas": 0.0}, "work_function_eV": 3.19, "dipole_e_Å": 1.4}, {"state": "saddle 1", "is": "a saddle", "energy_eV": 0.53, "lengths_Å": {"H130–C117": 2.5, "Ru112–H129": 2.4, "H129–H130": 0.77, "Ru112–C113": 2.09, "Ru112–C114": 2.14, "Ru112–C117": 2.11, "Ru112–C118": 2.11, "Ru112–C119": 2.09}, "angles_deg": {"H129–H130–C117": 145, "Ru112–C117–H130": 52, "H130–H129–Ru112": 56, "C113–Ru112–H129": 121, "C114–Ru112–H129": 87, "C117–Ru112–H129": 89, "C118–Ru112–H129": 123, "C119–Ru112–H129": 153}, "imaginary_wavenumber_per_cm": 308, "bonded_neighbours_Å": {"Ru112": "C113 2.09, C119 2.09, C118 2.11, C117 2.11, C114 2.14, O90 2.22, O89 2.28", "C113": "H120 1.08, C114 1.43, C119 1.44, Ru112 2.09", "C114": "C113 1.43, C117 1.44, C115 1.50, Ru112 2.14", "C117": "H126 1.08, C118 1.43, C114 1.44, Ru112 2.11", "C118": "H127 1.08, C117 1.43, C119 1.44, Ru112 2.11", "C119": "H128 1.08, C118 1.44, C113 1.44, Ru112 2.09", "H129": "H130 0.77", "H130": "H129 0.77"}, "bader_charges_e": {"Ru112": 0.84, "C113": -0.09, "C114": -0.09, "C117": -0.11, "C118": -0.1, "C119": -0.08, "H129": 0.03, "H130": -0.04}, "work_function_eV": 2.9, "dipole_e_Å": 1.55, "other_bonds_since_the_reactants": "O85–Ru112 parted"}, {"state": "intermediate 1", "is": "a minimum", "energy_eV": 0.02, "lengths_Å": {"H130–C117": 2.51, "Ru112–H129": 1.58, "H129–H130": 1.72, "Ru112–C113": 2.37, "Ru112–C114": 2.2, "Ru112–C117": 2.1, "Ru112–C118": 2.16, "Ru112–C119": 2.35}, "other_bonds_since_the_reactants": "Ru112–H130 formed, and O85–Ru112 parted"}, {"state": "intermediate 2", "is": "a minimum", "energy_eV": 0.12, "lengths_Å": {"H130–C117": 2.57, "Ru112–H129": 1.58, "H129–H130": 1.73, "Ru112–C113": 2.16, "Ru112–C114": 2.11, "Ru112–C117": 2.17, "Ru112–C118": 2.36, "Ru112–C119": 2.36}, "other_bonds_since_the_reactants": "Ru112–H130 formed, and O85–Ru112 parted"}, {"state": "saddle 2", "is": "a saddle", "energy_eV": 1.1, "lengths_Å": {"H130–C117": 1.1, "Ru112–H129": 1.58, "H129–H130": 2.83, "Ru112–C113": 2.11, "Ru112–C114": 2.09, "Ru112–C117": 2.54, "Ru112–C118": 2.45, "Ru112–C119": 2.41}, "angles_deg": {"H129–H130–C117": 90, "Ru112–C117–H130": 86, "H130–H129–Ru112": 68, "C113–Ru112–H129": 107, "C114–Ru112–H129": 77, "C117–Ru112–H129": 92, "C118–Ru112–H129": 127, "C119–Ru112–H129": 139}, "imaginary_wavenumber_per_cm": 78, "bonded_neighbours_Å": {"Ru112": "H129 1.58, O89 2.09, O90 2.26, C114 2.09, C113 2.11, C119 2.41, C118 2.45, C117 2.54", "C113": "H120 1.08, C114 1.43, C119 1.45, Ru112 2.11", "C114": "C113 1.43, C115 1.50, C117 1.52, Ru112 2.09", "C117": "H130 1.10, H126 1.11, C114 1.52, C118 1.52, Ru112 2.54", "C118": "H127 1.08, C119 1.37, C117 1.52, Ru112 2.45", "C119": "H128 1.08, C118 1.37, C113 1.45, Ru112 2.41", "H129": "Ru112 1.58", "H130": "C117 1.10"}, "bader_charges_e": {"Ru112": 0.86, "C113": -0.11, "C114": -0.08, "C117": 0.0, "C118": -0.13, "C119": -0.04, "H129": -0.21, "H130": 0.01}, "work_function_eV": 3.03, "dipole_e_Å": 1.48, "other_bonds_since_the_reactants": "O85–Ru112 parted"}, {"state": "intermediate 3", "is": "a minimum", "energy_eV": -0.12, "lengths_Å": {"H130–C117": 1.09, "Ru112–H129": 1.58, "H129–H130": 2.19, "Ru112–C113": 2.1, "Ru112–C114": 2.21, "Ru112–C117": 2.75, "Ru112–C118": 2.16, "Ru112–C119": 2.08}}, {"state": "intermediate 4", "is": "a minimum", "energy_eV": -0.17, "lengths_Å": {"H130–C117": 1.09, "Ru112–H129": 1.57, "H129–H130": 2.16, "Ru112–C113": 2.1, "Ru112–C114": 2.2, "Ru112–C117": 2.74, "Ru112–C118": 2.16, "Ru112–C119": 2.08}, "bonded_neighbours_Å": {"Ru112": "H129 1.57, C119 2.08, C113 2.10, C118 2.16, C114 2.20, O90 2.17, O89 2.21, O85 2.32", "C113": "H120 1.08, C114 1.42, C119 1.45, Ru112 2.10", "C114": "C113 1.42, C115 1.50, C117 1.52, Ru112 2.20", "C117": "H130 1.09, H126 1.10, C118 1.52, C114 1.52", "C118": "H127 1.08, C119 1.42, C117 1.52, Ru112 2.16", "C119": "H128 1.08, C118 1.42, C113 1.45, Ru112 2.08", "H129": "Ru112 1.57", "H130": "C117 1.09"}, "bader_charges_e": {"Ru112": 0.94, "C113": -0.12, "C114": -0.07, "C117": 0.08, "C118": -0.08, "C119": -0.11, "H129": -0.17, "H130": -0.01}, "work_function_eV": 3.27, "dipole_e_Å": 1.36}, {"state": "saddle 3", "is": "a saddle", "energy_eV": 0.94, "lengths_Å": {"H130–C117": 1.09, "Ru112–H129": 1.59, "H129–H130": 2.36, "Ru112–C113": 2.77, "Ru112–C114": 3.24, "Ru112–C117": 3.06, "Ru112–C118": 2.13, "Ru112–C119": 2.1}, "angles_deg": {"H129–H130–C117": 89, "Ru112–C117–H130": 93, "H130–H129–Ru112": 112, "C113–Ru112–H129": 80, "C114–Ru112–H129": 59, "C117–Ru112–H129": 58, "C118–Ru112–H129": 83, "C119–Ru112–H129": 103}, "imaginary_wavenumber_per_cm": 69, "bonded_neighbours_Å": {"Ru112": "H129 1.59, O90 2.06, O89 2.23, O85 2.24, C119 2.10, C118 2.13", "C113": "H120 1.08, C114 1.36, C119 1.46", "C114": "C113 1.36, C115 1.48, C117 1.51", "C117": "H130 1.09, H126 1.10, C114 1.51, C118 1.52", "C118": "H127 1.09, C119 1.43, C117 1.52, Ru112 2.13", "C119": "H128 1.08, C118 1.43, C113 1.46, Ru112 2.10", "H129": "Ru112 1.59", "H130": "C117 1.09"}, "bader_charges_e": {"Ru112": 0.81, "C113": -0.07, "C114": -0.03, "C117": 0.04, "C118": -0.11, "C119": -0.13, "H129": -0.23, "H130": 0.01}, "moments_muB": {"cell": 0.7, "Ru112": 0.52, "C113": -0.02, "C114": 0.14, "C117": 0.01, "C118": -0.02, "C119": 0.05, "H129": 0.0, "H130": 0.0}, "work_function_eV": 3.48, "dipole_e_Å": 1.25}, {"state": "the path's end", "is": "a minimum", "energy_eV": 0.52, "lengths_Å": {"H130–C117": 1.1, "Ru112–H129": 1.61, "H129–H130": 2.7, "Ru112–C113": 3.06, "Ru112–C114": 3.52, "Ru112–C117": 3.13, "Ru112–C118": 2.1, "Ru112–C119": 2.13}, "bonded_neighbours_Å": {"Ru112": "H129 1.61, C118 2.10, C119 2.13, O85 2.14, O89 2.15, O90 2.17", "C113": "H120 1.08, C114 1.35, C119 1.47", "C114": "C113 1.35, C115 1.49, C117 1.51", "C117": "H130 1.10, H126 1.10, C114 1.51, C118 1.52", "C118": "H127 1.09, C119 1.45, C117 1.52, Ru112 2.10", "C119": "H128 1.09, C118 1.45, C113 1.47, Ru112 2.13", "H129": "Ru112 1.61", "H130": "C117 1.10"}, "bader_charges_e": {"Ru112": 0.64, "C113": -0.04, "C114": -0.04, "C117": 0.04, "C118": -0.14, "C119": -0.14, "H129": -0.25, "H130": 0.0}, "work_function_eV": 4.0, "dipole_e_Å": 0.98}, {"state": "the surface after the step", "is": "a minimum", "lengths_Å": {"Ru112–H129": 1.6}, "bonded_neighbours_Å": {"Ru112": "H129 1.60, O90 2.06, O89 2.06, O85 2.18", "H129": "Ru112 1.60"}, "bader_charges_e": {"Ru112": 0.66, "H129": -0.25}, "moments_muB": {"cell": 1.09, "Ru112": 1.0, "H129": -0.01}, "work_function_eV": 3.81, "dipole_e_Å": 1.08}, {"state": "the leaving gas", "is": "a molecule of C₇H₁₀", "lengths_Å": {"H130–C117": 1.1}, "bonded_neighbours_Å": {"C113": "H120 1.08, C114 1.35, C119 1.46", "C114": "C113 1.35, C115 1.49, C117 1.50", "C117": "H126 1.10, H130 1.10, C118 1.50, C114 1.50", "C118": "H127 1.08, C119 1.35, C117 1.50", "C119": "H128 1.08, C118 1.35, C113 1.46", "H130": "C117 1.10"}, "bader_charges_e": {"C113": -0.05, "C114": -0.04, "C117": 0.01, "C118": -0.05, "C119": -0.04, "H130": 0.02}, "homo_lumo_gap_eV": {"r²SCAN+rVV10": 3.97}}, {"state": "the products together on the surface", "bonded_neighbours_Å": {"Ru112": "H129 1.57, C119 2.08, C113 2.10, C118 2.16, C114 2.20, O90 2.17, O89 2.21, O85 2.32", "C113": "H120 1.08, C114 1.42, C119 1.45, Ru112 2.10", "C114": "C113 1.42, C115 1.50, C117 1.52, Ru112 2.20", "C117": "H130 1.09, H126 1.10, C118 1.52, C114 1.52", "C118": "H127 1.08, C119 1.42, C117 1.52, Ru112 2.16", "C119": "H128 1.08, C118 1.42, C113 1.45, Ru112 2.08", "H129": "Ru112 1.57", "H130": "C117 1.09"}, "bader_charges_e": {"Ru112": 0.94, "C113": -0.12, "C114": -0.07, "C117": 0.08, "C118": -0.08, "C119": -0.11, "H129": -0.17, "H130": -0.01}, "work_function_eV": 3.27, "dipole_e_Å": 1.36}], "vibrations_at_its_top": {"method": "r²SCAN+rVV10, harmonic, with imaginary wavenumbers written as negative", "moving_atoms": "C7H11Ru", "zero_point_energy_less_the_reactants_eV": 0.2, "wavenumbers_per_cm": [3222, 3203, 3198, 3096, 3079, 3027, 3007, 2972, 2962, 2889, 2034, 1512, 1506, 1488, 1474, 1449, 1419, 1393, 1380, 1352, 1287, 1260, 1222, 1159, 1118, 1108, 1073, 1058, 1038, 980, 958, 934, 920, 897, 865, 835, 809, 790, 736, 607, 580, 553, 451, 417, 397, 281, 247, 214, 165, 144, 124, 105, 91, 52, 36, 28, -84]}, "positions_Å": {"saddle 2": "Ru112 10.05 7.31 16.94; C113 9.03 5.88 18.12; C114 10.09 6.49 18.86; C115 11.24 5.77 19.49; C116 11.67 4.51 18.74; C117 9.59 7.82 19.39; C118 8.34 8.02 18.54; C119 7.94 6.82 18.00; H120 8.99 4.86 17.78; H121 12.09 6.46 19.57; H122 10.97 5.50 20.52; H123 11.93 4.74 17.70; H124 10.88 3.76 18.74; H125 12.55 4.06 19.20; H126 9.34 7.81 20.46; H127 7.78 8.94 18.50; H128 7.03 6.65 17.44; H129 11.59 7.10 17.22; H130 10.35 8.61 19.27", "the surface after the step": "O85 7.70 7.47 15.30; O89 10.35 5.80 15.34; O90 10.35 9.13 15.34; Ru112 9.63 7.47 16.31; H129 10.97 7.47 17.19"}, "notes_on_the_results": {"doubts": ["The single point of saddle 3, whose energy is the one used, lies 0.05 eV below the run that made its structure, so the two are probably in different electronic states."]}}, {"sort": "scission of its H–H bond across the fragment's bond to the face", "equation": "Ru(EtCp)* + H₂ → RuH(EtCp)* + H*, with that H on an atom that held the fragment", "reacting_bonds": {"where_the_path's_search_began": "with its hydrogen going to an O atom bonded to one Ru and three Ti", "bonds_to_form": ["H130–O85", "Ru112–H129"], "bonds_to_break": ["H129–H130"], "bonds_free_to_break_or_stay": ["Ru112–O85"]}, "outcome": "Two saddles were found on the path.", "reference": "Its energies count from another form of the surface, 0.08 eV below the prepared one in r²SCAN+rVV10.", "values": [{"quantity": "barrier, from the bound molecule to the highest saddle", "eV": {"r²SCAN+rVV10": 0.56, "optB88-vdW": 0.6, "rev-vdW-DF2": 0.59, "RPBE": 0.63}, "agreement": "The slab's 3 methods with dispersion span 0.04 eV, or 7% of r²SCAN+rVV10's value."}, {"quantity": "energy of the highest saddle, from the reactants apart", "eV": {"r²SCAN+rVV10": 0.46, "optB88-vdW": 0.46, "rev-vdW-DF2": 0.48, "RPBE": 0.63}, "agreement": "The slab's 3 methods with dispersion agree on the sign, and span 0.02 eV, or 4% of r²SCAN+rVV10's value. RPBE, without dispersion, has the same sign as r²SCAN+rVV10."}, {"quantity": "reaction energy with all the products on the surface, from the reactants apart", "eV": {"r²SCAN+rVV10": 0.32, "optB88-vdW": 0.38, "rev-vdW-DF2": 0.32, "RPBE": 0.52}, "agreement": "The slab's 3 methods with dispersion agree on the sign, and span 0.06 eV, or 19% of r²SCAN+rVV10's value. RPBE, without dispersion, has the same sign as r²SCAN+rVV10."}], "notes": ["The search met a form of the surface 0.08 eV below the one that it began from, and energies count from the lower. A state that doesn't share that form may be too high by about as much."], "states": [{"state": "saddle 1", "is": "a saddle", "energy_eV": 0.46, "lengths_Å": {"H130–O85": 2.04, "Ru112–H129": 2.26, "H129–H130": 0.76, "Ru112–O85": 3.25}, "angles_deg": {"H129–H130–O85": 143, "Ru112–O85–H130": 50, "H130–H129–Ru112": 97, "O85–Ru112–H129": 55}, "imaginary_wavenumber_per_cm": 280, "bonded_neighbours_Å": {"O85": "Ti73 1.94, Ti76 1.98, Ti77 2.00", "Ru112": "C118 2.11, C117 2.11, C113 2.11, C114 2.12, C119 2.13, O89 2.21, O90 2.21", "H129": "H130 0.76", "H130": "H129 0.76"}, "bader_charges_e": {"O85": -1.24, "Ru112": 0.86, "H129": -0.06, "H130": 0.06, "sum over the atoms from the gas": 0.0}, "work_function_eV": 2.97, "dipole_e_Å": 1.51}, {"state": "the path's end", "is": "a minimum", "energy_eV": 0.32, "lengths_Å": {"H130–O85": 1.06, "Ru112–H129": 1.66, "H129–H130": 1.19, "Ru112–O85": 3.25}, "bonded_neighbours_Å": {"O85": "H130 1.06, Ti73 2.06, Ti76 2.08, Ti77 2.08", "Ru112": "H129 1.66, C113 2.11, C119 2.11, C114 2.15, C118 2.15, C117 2.24, O90 2.28, O89 2.30", "H129": "Ru112 1.66", "H130": "O85 1.06"}, "bader_charges_e": {"O85": -1.31, "Ru112": 0.76, "H129": -0.32, "H130": 0.55, "sum over the atoms from the gas": 0.23}, "work_function_eV": 3.49, "dipole_e_Å": 1.25}]}], "rates": {"about": "Rates are by transition-state theory, from each named method's energies on r²SCAN+rVV10's structures, with a value for each temperature. The spread is the range of the methods' logarithms. rev-vdW-DF2 and optB88-vdW are close kin, so their agreement shows little. Gases are ideal, with their translation, rigid rotation, symmetry number and spin. Calculated vibrations are r²SCAN+rVV10's harmonic ones, of the whole molecule and of the surface's light atoms that it engages. A small imaginary one counts as real, and any under 50 cm⁻¹ is raised to that. Every site is taken to cover 0.2 nm², to match the calculated one, to ignore its neighbours and to trap each molecule that strikes it while it's empty. Desorption follows from that by detailed balance. “At once” marks a constant over kT/h, about 10¹³ s⁻¹, where this theory fails and no spread is given. A reaction's rate is how fast an unreacted site is converted for good, if that were its only reaction. A product can fall back until its by-product leaves, or until a further step uses it up, which is assumed to take a second. Only the time that a site spends unreacted is counted, so a rate can exceed that step's. The rate includes the wait for a molecule, so it can't exceed the collisions, and methods that all reach that limit may still differ on the barrier. Tunnelling, other conformers and a weakly bound molecule's free gliding are left out, so the spread isn't the whole error. These are single steps on an ideal face, and not rates of growth.", "celsius": [150, 250, 350, 450], "gas_pressure_Pa": 10, "log10_collisions_with_a_site_per_second": [5.3, 5.2, 5.2, 5.1], "the_whole_molecule": {"vibrations": "calculated", "entropy_of_adsorption_J_per_mol_K_at_250_C_and_1_bar": -69, "desorption": {"log10_prefactor_per_second_at_250_C": 12.6, "arrhenius_activation_energy_eV_at_250_C": {"r²SCAN+rVV10": 0.01, "rev-vdW-DF2": 0.02, "optB88-vdW": 0.05}, "log10_rate_constant_per_second": {"r²SCAN+rVV10": [12.5, 12.5, 12.5, 12.5], "rev-vdW-DF2": [12.4, 12.4, 12.4, 12.4], "optB88-vdW": [12.0, 12.2, 12.2, 12.2], "spread": [0.5, 0.3, 0.3, 0.3]}}, "log10_share_of_sites_taken_if_it_did_not_react": {"r²SCAN+rVV10": [-7.2, -7.3, -7.4, -7.4], "rev-vdW-DF2": [-7.1, -7.2, -7.3, -7.3], "optB88-vdW": [-6.8, -6.9, -7.0, -7.1], "spread": [0.4, 0.4, 0.4, 0.3]}}, "reactions": [{"equation": "Ru(EtCp)* + H₂ → RuH* + EtCpH", "note": "By r²SCAN+rVV10 at 250 °C its product mostly falls back, so its rate rests on the assumed further step, and would be higher if that is quicker.", "vibrations": "calculated", "over_its_transition_state_from_the_bound_molecule": {"log10_prefactor_per_second_at_250_C": 9.9, "arrhenius_activation_energy_eV_at_250_C": {"r²SCAN+rVV10": 1.25, "rev-vdW-DF2": 1.27, "optB88-vdW": 1.26}, "log10_rate_constant_per_second": {"r²SCAN+rVV10": [-5.0, -2.1, -0.2, 1.2], "rev-vdW-DF2": [-5.2, -2.3, -0.3, 1.0], "optB88-vdW": [-5.1, -2.2, -0.3, 1.1], "spread": [0.2, 0.2, 0.1, 0.2]}}, "log10_reverse_rate_constant_per_second": {"r²SCAN+rVV10": [-1.0, 1.8, 3.7, 5.1], "rev-vdW-DF2": [-0.4, 2.3, 4.1, 5.5], "optB88-vdW": [0.2, 2.8, 4.5, 5.8], "spread": [1.2, 1.0, 0.8, 0.7]}, "desorption_of_its_by_product": {"log10_prefactor_per_second_at_250_C": 19.1, "arrhenius_activation_energy_eV_at_250_C": {"r²SCAN+rVV10": 2.73, "rev-vdW-DF2": 2.58, "optB88-vdW": 2.65}, "log10_rate_constant_per_second": {"r²SCAN+rVV10": [-13.4, -7.2, -3.0, 0.1], "rev-vdW-DF2": [-11.6, -5.7, -1.7, 1.1], "optB88-vdW": [-12.4, -6.4, -2.3, 0.6], "spread": [1.8, 1.5, 1.3, 1.0]}}, "log10_rate_of_first_reaching_its_product_per_site_per_second": {"r²SCAN+rVV10": [-12.3, -9.5, -7.6, -6.2], "rev-vdW-DF2": [-12.3, -9.5, -7.6, -6.2], "optB88-vdW": [-11.9, -9.2, -7.3, -6.0], "spread": [0.4, 0.3, 0.3, 0.2]}, "log10_rate_per_site_per_second_if_it_were_the_only_reaction": {"r²SCAN+rVV10": [-12.3, -11.3, -11.3, -11.0], "rev-vdW-DF2": [-12.5, -11.8, -11.7, -10.5], "optB88-vdW": [-12.3, -11.9, -11.9, -11.1], "spread": [0.2, 0.6, 0.6, 0.6]}}, {"equation": "Ru(EtCp)* + H₂ → RuH(EtCp)* + H*, with that H on an atom that held the fragment", "note": "By r²SCAN+rVV10 at 150 °C its product mostly falls back, so its rate rests on the assumed further step, and would be higher if that is quicker.", "vibrations": "calculated", "over_its_transition_state_from_the_bound_molecule": {"log10_prefactor_per_second_at_250_C": 11.1, "log10_rate_constant_per_second": {"r²SCAN+rVV10": [4.4, 5.7, 6.6, 7.2], "rev-vdW-DF2": [4.0, 5.4, 6.3, 7.0], "optB88-vdW": [4.0, 5.3, 6.2, 6.9], "spread": [0.4, 0.4, 0.4, 0.3]}}, "log10_rate_per_site_per_second_if_it_were_the_only_reaction": {"r²SCAN+rVV10": [-15.6, -14.7, -14.1, -13.6], "rev-vdW-DF2": [-15.6, -14.7, -14.1, -13.6], "optB88-vdW": [-16.3, -15.3, -14.6, -14.1], "spread": [0.7, 0.6, 0.5, 0.5]}}]}, "run_times": ["r²SCAN+rVV10 relaxation, with the learned potential PET-MAD choosing the steps, 9 runs (113 to 130 atoms): 161 to 1,856 s each on 16 vCPUs (AMD EPYC, Intel Xeon).", "r²SCAN+rVV10 single point, with a search for lower electronic states, 23 runs (113 to 130 atoms): 682 to 2,883 s each on 16 vCPUs (AMD EPYC, Intel Xeon).", "r²SCAN+rVV10 relaxation of a molecule in the DFT code, with the learned potential PET-MAD choosing the steps, 2 runs (2 to 17 atoms): 13 to 39 s each on 8 vCPUs (AMD EPYC).", "r²SCAN+rVV10 single point of a molecule in the DFT code, with a search for lower electronic states, 2 runs (2 to 17 atoms): 18 to 71 s each on 8 vCPUs (AMD EPYC).", "search for the step's paths with the learned potential PET-MAD and D3(BJ), 2 runs (130 atoms): 2,647 to 6,912 s each on 16 vCPUs (AMD EPYC).", "r²SCAN+rVV10 search for saddles and their ends in the DFT code, with the learned potential PET-MAD choosing the steps, 3 runs (130 atoms): 9,912 to 54,058 s each on 32 vCPUs (AMD EPYC, Intel Xeon).", "anneals by molecular dynamics, and relaxations with a learned potential, and not DFT, 2 runs (113 to 130 atoms): 52 to 57 s each on one shared H100.", "rev-vdW-DF2 single point of a molecule in the DFT code, with a search for lower electronic states, 2 runs (2 to 17 atoms): 10 to 22 s each on 8 vCPUs (AMD EPYC).", "optB88-vdW single point of a molecule in the DFT code, with a search for lower electronic states, 2 runs (2 to 17 atoms): 10 to 21 s each on 8 vCPUs (AMD EPYC).", "RPBE single point of a molecule in the DFT code, with a search for lower electronic states, 2 runs (2 to 17 atoms): 6 to 11 s each on 8 vCPUs (AMD EPYC).", "rev-vdW-DF2 single point, with a search for lower electronic states, 3 runs (128 to 130 atoms): 399 to 563 s each on 16 vCPUs (AMD EPYC, Intel Xeon).", "optB88-vdW single point, with a search for lower electronic states, 3 runs (128 to 130 atoms): 541 to 1,225 s each on 16 vCPUs (Intel Xeon).", "RPBE single point, with a search for lower electronic states, 3 runs (128 to 130 atoms): 414 to 1,045 s each on 16 vCPUs (AMD EPYC, Intel Xeon).", "rev-vdW-DF2 single points on 4 structures in the DFT code, with a search for lower electronic states (130 atoms): 1,836 s on 16 vCPUs (AMD EPYC).", "optB88-vdW single points on 4 structures in the DFT code, with a search for lower electronic states (130 atoms): 1,499 s on 16 vCPUs (AMD EPYC).", "RPBE single points on 4 structures in the DFT code, with a search for lower electronic states (130 atoms): 8,591 s on 16 vCPUs (Intel Xeon).", "r²SCAN+rVV10 relaxation, with the learned potential PET-MAD choosing the steps (113 atoms): 484 s on 32 vCPUs (AMD EPYC).", "r²SCAN+rVV10 single point, with a search for lower electronic states (113 atoms): 260 s on 32 vCPUs (AMD EPYC).", "rev-vdW-DF2 single points on 7 structures in the DFT code, with a search for lower electronic states (130 atoms): 1,590 s on 32 vCPUs (AMD EPYC).", "optB88-vdW single points on 7 structures in the DFT code, with a search for lower electronic states (130 atoms): 1,434 s on 32 vCPUs (AMD EPYC).", "RPBE single points on 7 structures in the DFT code, with a search for lower electronic states (130 atoms): 1,380 s on 32 vCPUs (AMD EPYC).", "r²SCAN+rVV10 force constants by finite differences in the DFT code, 24 runs (128 to 130 atoms): 358 to 2,556 s each on 16 vCPUs (AMD EPYC, Intel Xeon).", "r²SCAN+rVV10 force constants by finite differences in the DFT code, 2 runs (2 to 17 atoms): 25 to 461 s each on 8 vCPUs (AMD EPYC).", "r²SCAN+rVV10 force constants by finite differences in the DFT code (113 atoms): 784 s on 32 vCPUs (Intel Xeon)."]}